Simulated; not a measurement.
{"formula": "Cr6GaAl", "space_group": "Pm-3", "property": "electric field gradients and quadrupole couplings", "method": {"name": "r²SCAN", "program": "dft", "known_error": "In our tests on 74 crystals, none a known magnet or with a U, 83 quadrupole couplings lay typically 10% from the measured ones, but small ones can be far off, and in four salts with nearly degenerate d orbitals Fe's Mössbauer splittings were mostly 1.6 to 3 times too large."}, "notes": ["The gradients are for atoms at rest. Vzz is the tensor's principal value of largest size. A coupling is the size of eQVzz/h, for the isotope's tabulated quadrupole moment Q (Stone, IAEA, INDC(NDS)-0833, 2021).", "The gradients are those of the magnetic state, whose order, uneven filling of the orbitals or slight distortion can give a site a gradient or an asymmetry that the structure's symmetry forbids. Where it makes a site's atoms differ, the largest is given. An NQR line leaves out the hyperfine field of that order, which would split it.", "The remaining notes are on the crystal's structure and ground state.", "r²SCAN puts the magnetic metals Cr, Fe and Co too low in energy beside many of their compounds, so one that has been made can seem unstable, most of all where that element is among its competing phases.", "r²SCAN can give a metal moments that are too large, or that the real one lacks, and can choose the wrong order.", "r²SCAN's large moments on Cr made several metals' volumes over 5% too large in our tests."], "caution": "Some of these results are doubtful; see the notes after them.", "structure": {"cell": {"a": 4.869}, "sites": [["Cr", "6f", 0.2503, 0, 0.5], ["Ga", "1a", 0, 0, 0], ["Al", "1b", 0.5, 0.5, 0.5]], "relaxed_in": "r²SCAN", "starting_structure": "a guess, made by putting other elements into another crystal's structure, and relaxing or resizing it with learned potentials"}, "values": {"sites": {"Cr": {"Vzz_1e21_V_per_m2": -0.69, "asymmetry": 0.77, "Vzz_axis": "at 68° to its shortest bond (to Cr)", "isotope": "53Cr", "quadrupole_coupling_size_MHz": 2.49, "highest_NQR_line_MHz": 1.36}, "Ga": {"Vzz_1e21_V_per_m2": 2.69, "asymmetry": 0.0, "isotope": "69Ga", "quadrupole_coupling_size_MHz": 11.1, "highest_NQR_line_MHz": 5.57}, "Al": {"Vzz_1e21_V_per_m2": 0.77, "asymmetry": 0.0, "isotope": "27Al", "quadrupole_coupling_size_MHz": 2.73, "highest_NQR_line_MHz": 0.819}}}, "ground_state": {"method": "r²SCAN", "program": "dft", "energy_above_hull_meV_per_atom": 106, "magnetic_order": "antiferromagnetic"}, "notes_on_the_results": {"notes": ["By Löwdin's projections, Cr's d orbitals hold 5.03 electrons, and dxy + dx²−y² − (dxz + dyz)/2 − dz² is +0.01, with z along the axis of Vzz. These counts move charge from anions to cations, so they compare only between sites with like neighbours, and to about 0.03 electron. A positive imbalance makes Vzz more positive, but uneven p orbitals, which aren't counted, often outweigh it.", "At Ga and Al, a coarser mesh of k-points may change the gradient by up to a quarter, or by 0.04 × 10²¹ V/m² where it is small.", "The remaining notes are on the crystal's structure and ground state.", "In its magnetic order, a distortion strains the crystal by up to 0.4% and shifts atoms by up to 0.09 Å, which is averaged out in the structure that is given."]}, "run_times": {"this_property": ["r²SCAN single point with electric field gradients, 2 runs (8 atoms, spin-polarised): 78 s (2,000 k-points) and 2.5 min (3,456 k-points) on 16 vCPUs (AMD EPYC).", "r²SCAN single point (8 atoms, 686 k-points, spin-polarised): 37 s on 16 vCPUs (AMD EPYC).", "Together these used 70 vCPU-minutes."]}}